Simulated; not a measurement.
{"material": "Ag(001) on ZrO₂(−111) (baddeleyite structure)", "family": "metal films on oxides and halides", "design": {"metal": "Ag(001)", "substrate": "ZrO2(-111)"}, "interface": "Ag(001) on ZrO₂(−111) (baddeleyite structure)", "metal_structure": "fcc", "model": "A clean film on a clean face, at 0 K. It is strained to a common cell with at least six of its atoms to a layer, and never to a smaller one or a multiple of that, even where the two lattices match, so it usually meets the face at many different sites. The work of adhesion is the work to part them, or twice the metal's surface energy if that is less. The contact angle follows from it by the Young–Dupré equation.", "method": "r²SCAN+rVV10 with PAW at 450 eV, in the DFT code. The learned potential PET-MAD searched for the face's reconstruction and the film's placing, and DFT relaxed the lowest that it found, with the ceramic's lower half held and the film's outer layers rigid. There is no dipole correction. Each material's crystal and surface energy, and an insulator's band edges, were calculated once beforehand, and aren't among this design's timed runs.", "check_against_measurements": {"summary": "The work of adhesion was compared with published wetting, mostly read at second hand (Harding 1970, Ogino 1973, Li 1992, Gladkikh 2015, and others). Nearly all is of liquid drops, whose works were divided by 0.78, the median ratio of the liquids' measured tensions to the calculated surface energies. On 46 pairs, changes were 0.73 J/m² off, against 0.84 for predicting none, but changes of substrate alone were no better than predicting none, and Fe, Co and Ni on silica came out about 1 J/m² too low. So the least change is supported only for a change of metal. A single contact angle, fitted to all pairs, does better, at 0.60. Pairs that reacted in the laboratory were left out, though some are allowed here, such as Ti on MgO. The angle was not scored, and the height and the barrier are unchecked. Three pairs that were found later, on Y₂O₃ and BaTiO₃, were missed by 0.4 to 0.6 J/m², and leave those figures nearly as they are. Only 16 of the listed crystals were compared, so the rest are unchecked, as are films of Sb, Bi and compounds.", "properties": {"work of adhesion": {"bar": "missed, with an error in a change of 0.73 J/m² where at most 0.45 was allowed, and 73% of signs right where 80% were needed", "least_change_taken_as_resolved": "0.8 J/m²"}}, "failed": {"a work of adhesion's change between two substrates": "an error in a change of 0.68 J/m², against a bar of 0.45 and 0.60 for predicting no change"}}, "known_limit": "The work to part is the strained film's, while the metal's surface energy is the unstrained one. The contact angle, the cap on the work of adhesion and any interface energy therefore mix the two, and may be biased where the strain changes the film's area by over 5%, as it does in this cell. The size of that bias wasn't calculated.", "work_of_adhesion_J_per_m2": 0.77, "work_to_part_J_per_m2": 0.77, "work_to_part_before_sides_relax_J_per_m2": 0.86, "work_to_part_by_PET_MAD_J_per_m2": 0.49, "contact_angle_degrees": 114, "metal_surface_energy_J_per_m2": 1.29, "ceramic_surface_energy_mean_of_both_faces_J_per_m2": 1.38, "first_layer_above_highest_ceramic_atom_angstrom": 1.93, "first_layer_to_nearest_ceramic_atom": {"Ag–O": {"least_angstrom": 2.18, "mean_angstrom": 2.67}, "Ag–Zr": {"least_angstrom": 3.21, "mean_angstrom": 3.47}}, "in_the_top_angstrom_of_a_cell_of_the_bare_face": "4 O and 1 Zr", "area_angstrom2": 88.7, "film_principal_strains": [0.0511, 0.0161], "angle_as_laid_between_film_shortest_in_plane_bond_and_face_shortest_repeat_degrees": 26.1, "k_mesh": [4, 2, 1], "electron_barrier_with_HSE06_edges_eV": 1.21, "ceramic_HSE06_gap_on_its_mesh_eV": 5.23, "barrier_range_over_the_middle_atoms_eV": 0.78, "barrier_definition": "The bulk's HSE06 conduction edge, lined up on the electrostatic potential at the slab's middle atoms, less the slab's r²SCAN+rVV10 Fermi level. The range is the span of those atoms' line-ups. That span is between single sites of a thin, relaxed slab, and isn't the mean's error. In 173 test designs the innermost atoms alone moved the mean by at most about 0.25 eV.", "bulk_HSE06_and_r2SCAN_edges_seconds_on_16_CPUs": 103, "crystals": ["ZrO₂ is indexed in P21/c, with a = 5.131 Å, b = 5.232 Å, c = 5.290 Å, β = 99.2°, as DFT relaxed it."], "structure_relaxed_by_PET_MAD": {"cell_angstrom": [[6.755, 0.0, 0.0], [-0.245, 13.131, 0.0], [0.0, 0.0, 27.804]], "elements": ["O", "O", "O", "O", "O", "O", "Zr", "Zr", "O", "O", "Zr", "Zr", "Zr", "Zr", "O", "O", "Zr", "Zr", "O", "O", "O", "O", "O", "O", "O", "O", "O", "O", "O", "O", "Zr", "Zr", "O", "O", "Zr", "Zr", "Zr", "Zr", "O", "O", "Zr", "Zr", "O", "O", "O", "O", "O", "O", "O", "O", "O", "O", "O", "O", "Zr", "Zr", "O", "O", "Zr", "Zr", "Zr", "Zr", "O", "O", "Zr", "Zr", "O", "O", "O", "O", "O", "O", "Ag", "Ag", "Ag", "Ag", "Ag", "Ag", "Ag", "Ag", "Ag", "Ag", "Ag", "Ag", "Ag", "Ag", "Ag", "Ag", "Ag", "Ag", "Ag", "Ag", "Ag", "Ag", "Ag", "Ag", "Ag", "Ag", "Ag", "Ag", "Ag", "Ag", "Ag", "Ag", "Ag", "Ag", "Ag", "Ag", "Ag", "Ag", "Ag", "Ag"], "positions_angstrom": [[1.728, 1.572, 5.5], [4.982, 8.137, 5.5], [4.702, 2.448, 5.938], [1.202, 9.013, 5.938], [3.224, 5.801, 6.017], [6.479, 12.367, 6.017], [6.711, 1.498, 6.373], [3.211, 8.064, 6.373], [0.113, 3.634, 6.358], [3.368, 10.199, 6.358], [4.855, 4.407, 6.643], [1.355, 10.973, 6.643], [1.436, 5.115, 6.913], [4.691, 11.681, 6.913], [6.225, 6.0, 6.698], [2.725, 12.566, 6.698], [3.099, 1.501, 6.938], [6.354, 8.067, 6.938], [2.896, 3.671, 7.44], [6.15, 10.236, 7.44], [5.1, 0.525, 7.634], [1.6, 7.091, 7.634], [1.13, 1.45, 7.989], [4.385, 8.015, 7.989], [5.102, 4.09, 8.623], [1.602, 10.656, 8.623], [1.15, 4.805, 9.0], [4.405, 11.371, 9.0], [3.37, 1.708, 9.226], [-0.13, 8.273, 9.226], [3.125, 3.917, 9.546], [6.38, 10.483, 9.546], [3.343, 5.962, 9.634], [-0.157, 12.528, 9.634], [4.875, 0.29, 9.808], [1.375, 6.855, 9.808], [1.389, 0.954, 9.969], [4.644, 7.52, 9.969], [6.183, 1.863, 10.165], [2.683, 8.432, 10.161], [6.38, 3.904, 10.228], [2.881, 10.471, 10.234], [6.175, 6.106, 10.577], [2.674, 12.675, 10.591], [1.624, 2.998, 10.812], [4.876, 9.568, 10.814], [4.421, 3.753, 11.181], [0.928, 10.318, 11.176], [1.645, 6.39, 11.819], [4.884, 12.975, 11.842], [1.162, 0.702, 12.191], [4.423, 7.27, 12.173], [6.632, 4.153, 12.368], [3.133, 10.723, 12.386], [6.393, 6.326, 12.765], [2.894, 12.891, 12.8], [3.299, 1.814, 13.051], [6.552, 8.384, 13.065], [1.332, 2.708, 12.886], [4.588, 9.266, 12.893], [4.664, 3.398, 13.151], [1.162, 9.965, 13.147], [2.648, 4.195, 13.441], [5.902, 10.78, 13.39], [2.828, 6.32, 13.43], [6.091, 12.881, 13.434], [6.25, 2.009, 13.75], [2.749, 8.55, 13.736], [4.83, 5.379, 13.852], [1.33, 11.941, 13.872], [0.995, 6.214, 14.269], [4.258, 12.826, 14.35], [7.6, 13.058, 16.334], [4.882, 11.663, 16.319], [8.928, 10.393, 16.397], [6.205, 15.646, 16.232], [10.229, 14.402, 16.218], [7.448, 19.674, 16.435], [4.743, 18.315, 16.294], [8.862, 16.951, 16.245], [6.028, 22.254, 16.31], [10.164, 20.996, 16.344], [9.631, 12.424, 18.269], [6.907, 11.103, 18.262], [4.26, 9.79, 18.296], [8.224, 15.033, 18.231], [5.524, 13.718, 18.231], [9.49, 18.939, 18.255], [6.796, 17.61, 18.229], [4.149, 16.316, 18.208], [8.077, 21.582, 18.309], [5.397, 20.255, 18.275], [7.568, 13.05, 20.267], [4.89, 11.737, 20.267], [8.968, 10.424, 20.267], [6.168, 15.676, 20.267], [10.245, 14.363, 20.267], [7.445, 19.616, 20.267], [4.768, 18.302, 20.267], [8.845, 16.989, 20.267], [6.045, 22.242, 20.267], [10.122, 20.929, 20.267], [9.606, 12.393, 22.304], [6.929, 11.08, 22.304], [4.252, 9.767, 22.304], [8.206, 15.02, 22.304], [5.529, 13.706, 22.304], [9.484, 18.959, 22.304], [6.807, 17.646, 22.304], [4.129, 16.333, 22.304], [8.084, 21.585, 22.304], [5.407, 20.272, 22.304]]}, "structure_relaxed_by_DFT": {"cell_angstrom": [[6.755, 0.0, 0.0], [-0.245, 13.131, 0.0], [0.0, 0.0, 27.804]], "elements": ["O", "O", "O", "O", "O", "O", "Zr", "Zr", "O", "O", "Zr", "Zr", "Zr", "Zr", "O", "O", "Zr", "Zr", "O", "O", "O", "O", "O", "O", "O", "O", "O", "O", "O", "O", "Zr", "Zr", "O", "O", "Zr", "Zr", "Zr", "Zr", "O", "O", "Zr", "Zr", "O", "O", "O", "O", "O", "O", "O", "O", "O", "O", "O", "O", "Zr", "Zr", "O", "O", "Zr", "Zr", "Zr", "Zr", "O", "O", "Zr", "Zr", "O", "O", "O", "O", "O", "O", "Ag", "Ag", "Ag", "Ag", "Ag", "Ag", "Ag", "Ag", "Ag", "Ag", "Ag", "Ag", "Ag", "Ag", "Ag", "Ag", "Ag", "Ag", "Ag", "Ag", "Ag", "Ag", "Ag", "Ag", "Ag", "Ag", "Ag", "Ag", "Ag", "Ag", "Ag", "Ag", "Ag", "Ag", "Ag", "Ag", "Ag", "Ag", "Ag", "Ag"], "positions_angstrom": [[1.728, 1.572, 5.5], [4.982, 8.137, 5.5], [4.702, 2.448, 5.938], [1.202, 9.013, 5.938], [3.224, 5.801, 6.017], [6.479, 12.367, 6.017], [6.711, 1.498, 6.373], [3.211, 8.064, 6.373], [0.113, 3.634, 6.358], [3.368, 10.199, 6.358], [4.855, 4.407, 6.643], [1.355, 10.973, 6.643], [1.436, 5.115, 6.913], [4.691, 11.681, 6.913], [6.225, 6.0, 6.698], [2.725, 12.566, 6.698], [3.099, 1.501, 6.938], [6.354, 8.067, 6.938], [2.896, 3.671, 7.44], [6.15, 10.236, 7.44], [5.1, 0.525, 7.634], [1.6, 7.091, 7.634], [1.13, 1.45, 7.989], [4.385, 8.015, 7.989], [5.102, 4.09, 8.623], [1.602, 10.656, 8.623], [1.15, 4.805, 9.0], [4.405, 11.371, 9.0], [3.37, 1.708, 9.226], [-0.13, 8.273, 9.226], [3.125, 3.917, 9.546], [6.38, 10.483, 9.546], [3.343, 5.962, 9.634], [-0.157, 12.528, 9.634], [4.875, 0.29, 9.808], [1.375, 6.855, 9.808], [1.389, 0.954, 9.969], [4.644, 7.52, 9.969], [6.177, 1.866, 10.131], [2.676, 8.434, 10.128], [6.378, 3.901, 10.244], [2.874, 10.469, 10.253], [6.165, 6.1, 10.543], [2.663, 12.671, 10.558], [1.617, 3.005, 10.794], [4.866, 9.574, 10.794], [4.417, 3.751, 11.161], [0.921, 10.314, 11.162], [1.646, 6.363, 11.775], [4.884, 12.947, 11.799], [1.154, 0.719, 12.158], [4.416, 7.282, 12.138], [6.628, 4.141, 12.355], [3.126, 10.715, 12.374], [6.396, 6.327, 12.747], [2.894, 12.891, 12.784], [3.3, 1.823, 12.983], [6.551, 8.39, 12.999], [1.333, 2.711, 12.902], [4.586, 9.27, 12.903], [4.664, 3.39, 13.157], [1.158, 9.962, 13.169], [2.648, 4.194, 13.448], [5.891, 10.783, 13.387], [2.842, 6.329, 13.404], [6.094, 12.891, 13.414], [6.229, 1.992, 13.696], [2.732, 8.535, 13.679], [4.824, 5.385, 13.79], [1.323, 11.954, 13.819], [0.988, 6.218, 14.205], [4.242, 12.849, 14.299], [7.57, 13.049, 16.257], [4.879, 11.645, 16.235], [8.93, 10.384, 16.29], [6.195, 15.66, 16.157], [10.213, 14.394, 16.148], [7.458, 19.651, 16.367], [4.744, 18.289, 16.219], [8.842, 16.935, 16.172], [6.044, 22.239, 16.24], [10.172, 20.958, 16.236], [9.623, 12.405, 18.153], [6.909, 11.088, 18.158], [4.246, 9.768, 18.174], [8.214, 15.02, 18.128], [5.511, 13.702, 18.12], [9.494, 18.929, 18.14], [6.796, 17.605, 18.132], [4.144, 16.305, 18.106], [8.083, 21.583, 18.198], [5.388, 20.253, 18.165], [7.564, 13.042, 20.092], [4.886, 11.728, 20.092], [8.964, 10.415, 20.092], [6.164, 15.668, 20.092], [10.241, 14.355, 20.092], [7.441, 19.607, 20.092], [4.764, 18.294, 20.092], [8.841, 16.981, 20.092], [6.041, 22.234, 20.092], [10.118, 20.92, 20.092], [9.602, 12.385, 22.13], [6.925, 11.072, 22.13], [4.248, 9.759, 22.13], [8.202, 15.011, 22.13], [5.525, 13.698, 22.13], [9.48, 18.951, 22.13], [6.802, 17.638, 22.13], [4.125, 16.324, 22.13], [8.08, 21.577, 22.13], [5.402, 20.264, 22.13]]}, "run_times": ["search of a film's placings with PET-MAD (112 atoms): 51 s on 16 vCPUs (AMD EPYC).", "r²SCAN+rVV10 relaxation of a slab, 5 runs (40 to 112 atoms): 48 to 818 s each on 16 vCPUs (AMD EPYC, Intel Xeon).", "r²SCAN+rVV10 levels of a slab (112 atoms): 94 s on 16 vCPUs (AMD EPYC)."]}